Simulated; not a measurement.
{"formula": "AgNiGaF6", "space_group": "P-31c", "property": "magnetic ground state among collinear orders", "method": {"name": "r²SCAN+U (U = 2.4 eV on Ni)", "program": "dft", "known_error": "On oxides and halides with a U in our tests, it told rightly whether a magnet has a net moment or is an antiferromagnet in 158 of 184, missed measured ordered moments by 0.3 μB on average, and gave an order to 10 of 11 that really have none. Its competing phases and elements may have used one too. Put on one zero, their energies agreed within 0.13 meV per atom in nine of ten, but about one magnetic run in fifty ended in another state."}, "notes": ["The moments are spins alone, and a site's is that within a sphere whose radius is about 0.4 of its atom's shortest bond.", "In our tests on five chlorides and bromides, the gap in r²SCAN with a U was up to 1.5 eV too narrow. We have tested no fluoride, whose gap may be several eV too narrow."], "caution": "Some of these results are doubtful; see the notes after them.", "structure": {"cell": {"a": 5.203, "c": 10.364}, "sites": [["Ag", "2b", 0, 0, 0], ["Ni", "2c", "1/3", "2/3", 0.25], ["Ga", "2d", "2/3", "1/3", 0.25], ["F", "12i", 0.0159, 0.3779, 0.6484]], "relaxed_in": "r²SCAN+U (U = 2.4 eV on Ni)", "starting_structure": "a calculated one from the Alexandria database"}, "values": {"magnetic_order": "ferromagnetic", "kind_of_order_is_decided_in_this_method": false, "net_moment_μB_per_formula_unit": 2.0, "magnetisation_T": 0.19, "site_moments_μB": {"Ni": 1.75, "F": 0.03}, "list_of_orders": [{"order": "spins opposed in 2/3 of the Ni–Ni pairs at 5.20 Å and 2/3 at 5.99 Å", "energy_meV_per_magnetic_atom": -0.1}, {"order": "spins opposed in 2/3 of the Ni–Ni pairs at 5.20 Å and half at 5.99 Å", "energy_meV_per_magnetic_atom": -0.1}, {"order": "spins opposed in 2/3 of the Ni–Ni pairs at 5.20 Å and 1/3 at 5.99 Å", "energy_meV_per_magnetic_atom": -0.1}, {"order": "spins opposed in none of the Ni–Ni pairs at 5.20 Å and all at 5.99 Å", "energy_meV_per_magnetic_atom": -0.1}, {"order": "parallel spins", "energy_meV_per_magnetic_atom": 0}]}, "ground_state": {"method": "r²SCAN+U", "program": "dft", "energy_above_hull_meV_per_atom": 24}, "notes_on_the_results": {"notes": ["By their coarse meshes of k-points, the list's energies can be several meV off.", "The lowest orders that were compared lie within 1 meV per magnetic atom of each other, so in this method the crystal would order only below about 10 K, if at all, unless other pairs of spins couple more strongly.", "The magnetic order is undecided, since the lowest states are too close to rank with confidence. One of them has opposed spins and no net moment, and the values are for another.", "No state is clearly lower than this one, of those found from seven collinear starts. The list's distances and energies, per Ni, are from rougher runs with fewer k-points, on the structure relaxed from parallel spins. With the two compared states relaxed and with the full k-points, the lowest of them lies 0.1 meV per Ni below this state, which is too little to count. The list leaves out further states, from 0.0 up."]}}